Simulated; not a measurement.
{"formula": "Ac3MnGa2O9", "space_group": "C2/m", "property": "Bader charges", "method": {"name": "r²SCAN+U (U = 1.7 eV on Mn), with Bader's analysis of the density", "program": "our DFT code", "known_error": "In our tests on over 100 crystals, our DFT code's and VASP's mean charges of an element differed by 0.01 e in the median, and by about 0.3 e at most, in perchlorates, where our DFT code's match a calculation with all the electrons."}, "notes": ["A Bader charge is not an oxidation state: in a salt it's usually smaller, and in an alloy it also counts how the atoms share the space.", "Our own script averages the atoms' charges, and gives any maximum of the density on a bond between two like atoms of a non-metal or metalloid to those atoms.", "The values leave out spin–orbit coupling.", "The remaining notes are on the crystal's structure and ground state.", "In our tests on oxides, the gap in r²SCAN with a U missed measured ones by 0.5 eV on average, and was about as often too wide as too narrow.", "r²SCAN+U can choose the wrong magnetic order, or give one to a crystal that really has none.", "With a U, an order of the d orbitals can distort a crystal far more than it really does."], "caution": "The crystal's structure or ground state is in some doubt; see the notes after the results.", "values": {"mean_charges_e": {"Mn": 1.82, "Ga": 2.0, "Ac": 2.29, "O": -1.41}, "mean_basin_volumes_Å3": {"Mn": 7.3, "Ga": 6.6, "Ac": 19.8, "O": 11.8}}, "structure": {"cell": {"a": 9.794, "b": 5.549, "c": 6.854, "beta": 91.24}, "sites": [["Mn", "2a", 0, 0, 0], ["Ga", "4i", 0.3362, 0, 0.6653], ["Ac", "2c", 0, 0, 0.5], ["Ac", "4i", 0.3322, 0, 0.1673], ["O", "2d", 0, 0.5, 0.5], ["O", "4f", 0.25, 0.25, 0.5], ["O", "4i", 0.1852, 0, 0.8394], ["O", "8j", 0.072, 0.2463, 0.1724]], "relaxed_in": "r²SCAN+U (U = 1.7 eV on Mn)", "starting_structure": "a calculated one from the Alexandria database"}, "ground_state": {"method": "r²SCAN+U", "program": "our DFT code", "energy_above_hull_meV_per_atom": 19, "magnetic_order": "ferromagnetic", "kind_of_order_is_decided_in_this_method": false}, "notes_on_the_results": {"notes": ["The remaining notes are on the crystal's structure and ground state.", "The crystal's relaxation began in space group P-3m1 with 15 atoms in the primitive cell, and didn't keep that symmetry.", "The magnetic order is undecided, since the lowest states are too close to rank with confidence.", "The gap depends on the order: in r²SCAN+U and on the same k-points, another state, with opposed spins and no net moment, has a gap that is 0.30 eV wider."]}, "run_times": {"this_property": ["Our DFT code, r²SCAN+U single point with Bader charges (15 atoms, 360 k-points, spin-polarised): 90 s on 16 vCPUs (Intel Xeon)."]}}